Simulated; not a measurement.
{"formula": "ScTi5In6", "space_group": "Immm", "property": "orbital make-up of the electronic states", "method": {"name": "r²SCAN, with Löwdin's projections of the states", "program": "our DFT code", "known_error": "In our tests on 61 crystals, our DFT code and VASP agreed within 0.05 eV on a centre and 1 point on a share nine times in ten, but another choice of orbitals often changes a share by 10 to 60% of itself, and typically moves a centre by 0.1 eV, or by 0.3 for an early metal's d and 0.7 for a metal's p."}, "notes": ["Our DFT code projects the states on free atoms' orbitals, made orthogonal by Löwdin's method, and our own script averages over energy, so counts and shares are approximate.", "A shell's centre is the mean energy of the middle 80% of its filled states, over all its element's atoms, and its marks are the means around their 10% and 90% points. Its count includes its share of the bonds, so a formally empty shell has one too.", "Energies are from the Fermi level, and states are counted down to −17 eV. A shell may have gaps between its marks, so its centre is a mean and needn't be a level. Weight in a distant band can pull a mark far out, and the centre too.", "Densities of states are of both spins, and are converged to about 5%, except beside narrow peaks and in dips. Those at the Fermi level are averaged over about 0.1 eV, so beside a steep edge they take in its tail.", "The rest of the states lies in shells that aren't named, such as most elements' outer s, or in no orbital, as between the atoms. Most metals' empty p shells aren't projected on, so their neighbours' counts and shares take in part of that weight.", "The d shell of Sc is wide enough to take in part of the neighbours' states, so its weight in the filled states and at the Fermi level can be too high.", "These states are calculated without spin–orbit coupling, which would split In 5p.", "The remaining notes are on the crystal's structure and ground state.", "r²SCAN can give a metal moments that are too large, or that the real one lacks, and can choose the wrong order."], "caution": "The crystal's structure or ground state is in some doubt; see the notes after the results.", "structure": {"cell": {"a": 4.262, "b": 8.687, "c": 12.806}, "sites": [["Sc", "2a", 0, 0, 0], ["Ti", "2d", 0.5, 0, 0.5], ["Ti", "4i", 0, 0, 0.3328], ["Ti", "4j", 0.5, 0, 0.1711], ["In", "4h", 0, 0.2454, 0.5], ["In", "8l", 0, 0.252, 0.1671]], "relaxed_in": "r²SCAN", "starting_structure": "a calculated one from the Alexandria database"}, "values": {"filled_shells": {"Sc 3d": {"electrons_per_atom": 2.0, "centre_eV": -1.76, "lower_mark_eV": -5.0, "upper_mark_eV": -0.4}, "Ti 3d": {"electrons_per_atom": 2.9, "centre_eV": -1.49, "lower_mark_eV": -3.8, "upper_mark_eV": -0.4}, "In 5s": {"electrons_per_atom": 1.1, "centre_eV": -6.34, "lower_mark_eV": -8.9, "upper_mark_eV": -3.0}, "In 5p": {"electrons_per_atom": 2.5, "centre_eV": -3.15, "lower_mark_eV": -7.1, "upper_mark_eV": -1.1}}, "states_at_the_fermi_level_per_eV_per_atom": 0.41, "mean_states_per_eV_per_atom_in_ranges_from_the_fermi_level": {"−1.5 to 0 eV": 0.63, "−0.3 to 0 eV": 0.43, "0 to 0.3 eV": 0.45, "0 to 1.5 eV": 0.98}, "shares_at_the_fermi_level_percent": {"Ti 3d": 75, "In 5p": 11, "Sc 3d": 6, "In 5s": 1, "the rest": 6}, "states_at_the_fermi_level_per_eV_per_atom_of_its_element": {"Sc 3d": 0.31, "Ti 3d": 0.74, "In 5s": 0.008, "In 5p": 0.09}}, "ground_state": {"method": "r²SCAN", "program": "our DFT code", "energy_above_hull_meV_per_atom": 0, "magnetic_order": "antiferromagnetic", "kind_of_order_is_decided_in_this_method": false}, "notes_on_the_results": {"notes": ["Within 1.5 eV of the Fermi level the density of states, per eV and atom and averaged over about 0.1 eV, is highest (1.60) at the upper end of that range. Within 1.5 eV of the Fermi level it is lowest (0.40) at −0.10 eV.", "The remaining notes are on the crystal's structure and ground state.", "The magnetic order is undecided, since the lowest states are too close to rank with confidence."]}, "run_times": {"this_property": ["Our DFT code, r²SCAN single point with density of states (24 atoms, 96 k-points, 640-point k-mesh for the density of states, spin-polarised): 2.4 min on 16 vCPUs (AMD EPYC)."]}}